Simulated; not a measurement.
{"formula": "KIn(C2O4)2·4H2O", "space_group": "I4_1/a", "property": "effective masses", "method": {"name": "r²SCAN+rVV10 without spin–orbit coupling or phonons, as the bare bands' conductivity masses, averaged over each edge's carriers at 300 K", "program": "The DFT code and BoltzTraP2 26.3.1"}, "notes": ["A carrier's mass is the harmonic mean over directions.", "The distance to the next band is the least at one k-point, among the states within 0.1 eV of the edge.", "Coordinates of k are in the reciprocal axes of the conventional cell.", "The remaining notes are on the crystal's structure and ground state.", "The gap in r²SCAN+rVV10 is typically 20 to 30% too narrow, by our tests."], "caution": "Some of these results are doubtful; see the notes after them.", "structure": {"origin_choice": 2, "cell": {"a": 11.044, "c": 8.723}, "sites": [["K", "4a", 0, 0.25, 0.125], ["In", "4b", 0, 0.25, 0.625], ["H", "16f", 0.0906, 0.011, 0.8646], ["H", "16f", 0.17, 0.5006, 0.988], ["C", "16f", 0.0028, 0.4768, 0.4174], ["O", "16f", 0.0008, 0.0554, 0.6878], ["O", "16f", 0.0095, 0.3654, 0.3997], ["O", "16f", 0.148, 0.4587, 0.0832]], "relaxed_in": "r²SCAN+rVV10", "starting_structure": "a measured one from the Crystallography Open Database"}, "values": {"electron_mass_mₑ": 9.7, "electron_masses_by_direction_mₑ": {"in the ab plane": 7.0, "along c": 44}, "electron_density_of_states_mass_mₑ": 16, "effective_density_of_conduction_states_at_300_K_per_cm3": 1.6e+21, "conduction_bottom_at": "zone-boundary point k = (1, 0, 0)", "distance_to_the_next_conduction_band_eV": 0.0, "hole_mass_mₑ": 7.9, "hole_masses_by_direction_mₑ": {"in the ab plane": 5.8, "along c": 28}, "hole_density_of_states_mass_mₑ": 18, "effective_density_of_valence_states_at_300_K_per_cm3": 1.8e+21, "valence_top_at": "zone-boundary point k = (0.5, 0, 0.5)", "distance_to_the_next_valence_band_eV": 0.0}, "ground_state": {"method": "r²SCAN+rVV10", "program": "dft", "energy_above_hull_meV_per_atom": 38, "magnetic_order": "none"}, "notes_on_the_results": {"notes": ["Two bands meet at the conduction bottom."], "on_the_method": {"known_error": "We have no test on bands as narrow as its electrons' and holes', whose masses depend strongly on the functional, and whose real carriers often hop as small polarons."}}, "run_times": {"this_property": ["r²SCAN+rVV10 single point with band energies, 6 runs (52 atoms, 3×3×3 k-mesh): from 10 s (bands at 2 k-points) to 63 s (bands at 320 k-points) on 16 vCPUs (AMD EPYC), summing to 3.9 min.", "BoltzTraP2, band interpolation and Boltzmann transport (52 atoms, 12 bands, 382 irreducible k-points): 5 s on 4 vCPUs (Intel Xeon).", "Together these used 63 vCPU-minutes."]}}